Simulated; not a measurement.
{"formula": "Sr2BiNiO6", "space_group": "P2_1/c", "property": "electric field gradients and quadrupole couplings", "method": {"name": "r²SCAN+U (U = 2.4 eV on Ni)", "program": "our DFT code", "known_error": "In our tests on 74 crystals, none a known magnet or with a U, 83 quadrupole couplings lay typically 10% from the measured ones, but small ones can be far off, and in four salts with nearly degenerate d orbitals Fe's Mössbauer splittings were mostly 1.6 to 3 times too large."}, "notes": ["The gradients are for atoms at rest. Vzz is the tensor's principal value of largest size. A coupling is the size of eQVzz/h, for the isotope's tabulated quadrupole moment Q (Stone, IAEA, INDC(NDS)-0833, 2021, and for Bi arXiv:2503.19488). A site's number counts its element's sites in the structure's order. The gradients are calculated with harder PAW data than usual, which can change the gradients at elements other than Bi by about a tenth.", "Spin–orbit coupling is left out, which can move the gradients at and beside Bi. In our tests it moved some heavy elements' by next to nothing, and Bi's in Bi₂Se₃ by over half.", "The gradient at Ni is less sure than the known error says. In our repeats of gradients over 0.3 × 10²¹ V/m² that passed our other checks, our DFT code's and VASP's sizes differed by over a quarter at 17 of 48 sites of Ni and 12 of 44 of Ir, against 4% of all others.", "The gradients are those of the magnetic state, whose order, uneven filling of the orbitals or slight distortion can give a site a gradient or an asymmetry that the structure's symmetry forbids. Where it makes a site's atoms differ, the largest is given. An NQR line leaves out the hyperfine field of that order, which would split it.", "The remaining notes are on the crystal's structure and ground state.", "r²SCAN+U can choose the wrong magnetic order, or give one to a crystal that really has none."], "caution": "Some of these results are doubtful; see the notes after them.", "structure": {"cell": {"a": 5.609, "b": 5.583, "c": 9.873, "beta": 123.05}, "sites": [["Sr", "4e", 0.2645, 0.0285, 0.7538], ["Bi", "2a", 0, 0, 0], ["Ni", "2d", 0.5, 0, 0.5], ["O", "4e", 0.1843, 0.0053, 0.2464], ["O", "4e", 0.2651, 0.7047, 0.0365], ["O", "4e", 0.3323, 0.2264, 0.0347]], "relaxed_in": "r²SCAN+U (U = 2.4 eV on Ni)", "starting_structure": "a calculated one from the Alexandria database"}, "values": {"sites": {"Sr": {"Vzz_1e21_V_per_m2": -4.42, "asymmetry": 0.58, "isotope": "87Sr", "quadrupole_coupling_size_MHz": 32.6, "highest_NQR_line_MHz": 5.29}, "Bi": {"Vzz_1e21_V_per_m2": -21.9, "asymmetry": 0.1, "Vzz_axis": "towards a neighbouring O", "isotope": "209Bi", "quadrupole_coupling_size_MHz": 224, "highest_NQR_line_MHz": 37.2}, "Ni": {"Vzz_1e21_V_per_m2": -0.96, "asymmetry": 0.22, "isotope": "61Ni", "quadrupole_coupling_size_MHz": 3.78, "highest_NQR_line_MHz": 1.9}, "O1": {"Vzz_1e21_V_per_m2": 14.4, "asymmetry": 0.02, "isotope": "17O", "quadrupole_coupling_size_MHz": 8.91, "highest_NQR_line_MHz": 2.67}, "O2": {"Vzz_1e21_V_per_m2": 14.1, "asymmetry": 0.12, "isotope": "17O", "quadrupole_coupling_size_MHz": 8.72, "highest_NQR_line_MHz": 2.61}, "O3": {"Vzz_1e21_V_per_m2": 13.9, "asymmetry": 0.15, "isotope": "17O", "quadrupole_coupling_size_MHz": 8.62, "highest_NQR_line_MHz": 2.57}}}, "ground_state": {"method": "r²SCAN+U", "program": "our DFT code", "energy_above_hull_meV_per_atom": 57, "magnetic_order": "ferromagnetic"}, "notes_on_the_results": {"notes": ["Among the atoms of Bi, Vzz lies along 2 different directions.", "By Löwdin's projections, Bi's p orbital along the axis of Vzz holds 0.57 electrons, and the two across it 0.57 each on average. These counts move charge from anions to cations, so they compare only between sites with like neighbours, and to about 0.03 electron. In our tests an imbalance of under 0.2 electron followed the gradient poorly.", "At Sr, Ni, O1, O2 and O3, a coarser mesh of k-points may change the gradient by up to a quarter, or by 0.04 × 10²¹ V/m² where it is small.", "The remaining notes are on the crystal's structure and ground state.", "The gap depends on the magnetic order: on the k-points of the final runs in r²SCAN+U, an order with opposed spins at +6.9 meV per Ni has a gap of about 0.6 eV, where the given order has none.", "The electrons with a U may settle in several states, and this is the lowest that a search found in this cell.", "The crystal comes out as a metal with its U, which suits insulators: a U favours moments, and an order of charges or orbitals that would open a gap can be missed."]}, "run_times": {"this_property": ["Our DFT code, r²SCAN+U single point with electric field gradients, 2 runs (20 atoms, spin-polarised, 800 eV cutoff): 7.1 min (350 k-points) and 8.6 min (756 k-points) on 16 vCPUs (Intel Xeon).", "Our DFT code, r²SCAN+U single point (20 atoms, 384 k-points, spin-polarised): 3.1 min on 16 vCPUs (Intel Xeon).", "Together these used 5.0 vCPU-hours."]}}